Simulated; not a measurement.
{"formula": "TbCo2In", "space_group": "Pmma", "property": "magnetic ground state among collinear orders", "method": {"name": "r²SCAN", "program": "our DFT code", "known_error": "On metals of V to Ni other than oxides and halides in our tests, it told rightly whether a magnet has a net moment or is an antiferromagnet in 82 of 96, made strong magnets' net moments 14% too large on average, and gave moments to 13 of 22 that have no magnetic order. Its competing phases and elements may have used one too. Put on one zero, their energies agreed within 0.13 meV per atom in nine of ten, but about one magnetic run in fifty ended in another state."}, "notes": ["The moments are spins alone, and a site's is that within a sphere whose radius is about 0.4 of its atom's shortest bond.", "A label such as Co1 counts that element's sites, in the structure's order.", "Tb is calculated as trivalent, with its 4f electrons held in the core, so their moment and levels are left out. Its PAW file is pslibrary's, regenerated with an added f projector that was set by agreement with VASP.", "r²SCAN puts the magnetic metals Cr, Fe and Co too low in energy beside many of their compounds, so one that has been made can seem unstable, most of all where that element is among its competing phases.", "r²SCAN can give a metal moments that are too large, or that the real one lacks, and can choose the wrong order."], "caution": "Some of these results are doubtful; see the notes after them.", "values": {"magnetic_order_without_4f_moments": "antiferromagnetic", "kind_of_order_is_decided_in_this_method": false, "net_moment_without_4f_moments_μB_per_formula_unit": 0.0, "site_moments_without_4f_moments_μB": {"Tb": [0.09, -0.09], "Co1": [1.91, -1.91], "Co2": [1.72, -1.72]}, "list_of_orders": [{"order": "the ground state's order (spins opposed in none of the Co1–Co2 pairs at 2.43 Å, none of the Co2–Co2 pairs at 2.76 Å and all at 6.57 Å)", "energy_meV_per_magnetic_atom": -2.9}, {"order": "parallel spins", "energy_meV_per_magnetic_atom": 0}, {"order": "spins opposed in 1/4 of the Co1–Co2 pairs at 2.43 Å, half of the Co2–Co2 pairs at 2.76 Å and half at 6.57 Å", "energy_meV_per_magnetic_atom": 121}, {"order": "spins opposed in all of the Co1–Co2 pairs at 2.43 Å, none of the Co2–Co2 pairs at 2.76 Å and all at 6.57 Å (1.1 to 1.4 μB on Co)", "energy_meV_per_magnetic_atom": 288}]}, "structure": {"cell": {"a": 4.987, "b": 3.993, "c": 7.292}, "sites": [["Tb", "2e", 0.25, 0, 0.2904], ["Co", "2b", 0, 0.5, 0], ["Co", "2e", 0.25, 0, 0.918], ["In", "2f", 0.25, 0.5, 0.6493]], "relaxed_in": "r²SCAN", "starting_structure": "a calculated one from the Materials Project"}, "ground_state": {"method": "r²SCAN", "program": "our DFT code", "energy_above_hull_meV_per_atom": 16}, "notes_on_the_results": {"notes": ["By their coarse meshes of k-points, the list's energies can be several meV off.", "The magnetic order is undecided, since the lowest states are too close to rank with confidence. One of them has a net moment of 3.3 μB per formula unit, and the values are for another. Spins are parallel out to 6.39 Å, and opposed in all of the Co2–Co2 pairs at 6.59 Å and in half of the Co1–Co2 pairs at 7.09 Å. The spins form alternating (001) layers, 7.3 Å apart.", "This is the lowest state found from 20 collinear starts. The list's distances and energies, per Co, are from rougher runs with fewer k-points, on the structure relaxed from parallel spins. With the two compared states relaxed and with the full k-points, this state lies 2.1 meV per Co below parallel spins. The list leaves out further states, from +141 up."]}}